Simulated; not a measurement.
{"formula": "C2H7B7ClIP2", "space_group": "P2_1/c", "property": "Bader charges", "method": {"name": "r²SCAN+rVV10, with Bader's analysis of the density", "program": "our DFT code", "known_error": "In our tests on over 100 crystals, our DFT code's and VASP's mean charges of an element differed by 0.01 e in the median, and by about 0.3 e at most, in perchlorates, where our DFT code's match a calculation with all the electrons."}, "notes": ["Sites are numbered by element in the order of the structure's list, and are given only where an element's atoms differ by 0.05 e or more.", "A Bader charge is not an oxidation state: in a salt it's usually smaller, and in an alloy it also counts how the atoms share the space.", "Our own script averages the atoms' charges, and gives any maximum of the density on a bond between two like atoms of a non-metal or metalloid to those atoms.", "The values leave out spin–orbit coupling.", "The remaining notes are on the crystal's structure and ground state.", "In a crystal of molecules, the gap in r²SCAN+rVV10 was typically 35 to 45% narrower than by G₀W₀ in our tests."], "values": {"mean_charges_e": {"C": -1.8, "H": -0.39, "B": 0.91, "P": 0.49, "I": -0.33, "Cl": -0.73}, "charges_of_unlike_sites_e": {"H1": -0.6, "H2": -0.6, "H3": 0.13, "H4": 0.13, "H5": -0.59, "H6": -0.58, "H7": -0.59, "B1": 1.34, "B2": 0.93, "B3": 0.94, "B4": 0.96, "B5": 0.66, "B6": 0.98, "B7": 0.58}, "mean_basin_volumes_Å3": {"C": 13.0, "H": 9.4, "B": 5.6, "P": 24.1, "I": 46.8, "Cl": 32.5}}, "structure": {"cell": {"a": 11.811, "b": 7.394, "c": 13.125, "beta": 114.65}, "sites": [["C", "4e", 0.155, 0.0588, 0.2484], ["C", "4e", 0.1939, 0.185, 0.6224], ["H", "4e", 0.0657, 0.2311, 0.8454], ["H", "4e", 0.1096, 0.5682, 0.1971], ["H", "4e", 0.0991, 0.5494, 0.7595], ["H", "4e", 0.1644, 0.1115, 0.5439], ["H", "4e", 0.299, 0.0608, 0.4576], ["H", "4e", 0.3255, 0.035, 0.9294], ["H", "4e", 0.3708, 0.5387, 0.2226], ["B", "4e", 0.094, 0.2147, 0.1563], ["B", "4e", 0.1358, 0.2395, 0.8021], ["B", "4e", 0.1607, 0.0737, 0.7205], ["B", "4e", 0.2738, 0.1336, 0.3705], ["B", "4e", 0.2842, 0.1323, 0.8509], ["B", "4e", 0.3157, 0.0883, 0.7333], ["B", "4e", 0.3916, 0.2253, 0.3289], ["P", "4e", 0.3093, 0.5255, 0.7604], ["P", "4e", 0.3413, 0.1855, 0.1561], ["I", "4e", 0.1021, 0.7069, 0.4624], ["Cl", "4e", 0.4477, 0.7347, 0.0763]], "relaxed_in": "r²SCAN+rVV10", "starting_structure": "a measured one from the Crystallography Open Database"}, "ground_state": {"method": "r²SCAN+rVV10", "program": "our DFT code", "energy_above_hull_meV_per_atom": 207, "magnetic_order": "none"}, "run_times": {"this_property": ["Our DFT code, r²SCAN+rVV10 single point with Bader charges (80 atoms, 40 k-points): 88 s on 16 vCPUs (Intel Xeon)."]}}